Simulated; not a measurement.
{"formula": "PbSn2Po3", "space_group": "Immm", "property": "Mössbauer parameters", "of": {"nucleus": "119Sn"}, "method": {"name": "r²SCAN+rVV10", "program": "dft", "known_error": "In our tests its isomer shifts missed 27 measured ones by 0.12 mm/s on average, and its splittings were typically a quarter off, and too large for tin(II)."}, "notes": ["The parameters are for atoms at rest. Velocities are for the γ ray of 23.87 keV. The splitting has the sign of eQVzz, for the excited level's tabulated quadrupole moment Q of −132 mb (Stone, IAEA, INDC(NDS)-0833, 2021).", "The isomer shift is against CaSnO₃ or SnO₂, from the density at the nucleus by a straight line that is fitted to the measured shifts of 27 sites. How well it ranks similar crystals hasn't been tested.", "Spin–orbit coupling is left out, which can move the gradients at and beside Pb, Sn and Po. In our tests it moved some heavy elements' by next to nothing, and Bi's in Bi₂Se₃ by over half.", "The remaining notes are on the crystal's structure and ground state.", "Nearly all the compounds of Po from which the hull is built are copies of like elements' compounds, so a missing competing phase is likelier than usual."], "caution": "The crystal's structure or ground state is in some doubt; see the notes after the results.", "structure": {"cell": {"a": 4.608, "b": 6.53, "c": 13.835}, "sites": [["Pb", "2a", 0, 0, 0], ["Sn", "4i", 0, 0, 0.3349], ["Po", "2d", 0.5, 0, 0.5], ["Po", "4j", 0.5, 0, 0.1712]], "relaxed_in": "r²SCAN+rVV10", "starting_structure": "a guess, made by putting other elements into another crystal's structure, with its cell estimated from like compounds, by learned potentials and a fit to DFT's volumes"}, "values": {"sites": {"Sn": {"isomer_shift_mm_per_s": 3.41, "quadrupole_splitting_mm_per_s": 0.02, "Vzz_1e21_V_per_m2": -0.178, "asymmetry": 0.51, "Vzz_axis": "along c"}}}, "ground_state": {"method": "r²SCAN+rVV10", "program": "dft", "energy_above_hull_meV_per_atom": 8, "magnetic_order": "none"}, "notes_on_the_results": {"notes": ["By Löwdin's projections, Sn's valence shell holds 1.88 s and 2.03 p electrons, of which the p orbital along the axis of Vzz holds 0.68 electrons, and the two across it 0.68 each on average. These counts move charge from anions to cations, so they compare only between sites with like neighbours, and to about 0.03 electron. In our tests an imbalance of under 0.2 electron followed the gradient poorly. In a few test crystals an s electron was worth about +3.6 mm/s of shift, and a p electron −0.4.", "The remaining notes are on the crystal's structure and ground state.", "The ground state's bands, in r²SCAN+rVV10, touch or overlap only slightly, and that functional can close a real gap."]}, "run_times": {"this_property": ["r²SCAN+rVV10 single point with electric field gradients (6 atoms, 200 k-points): 35 s on 4 vCPUs (Intel Xeon).", "r²SCAN+rVV10 single point (6 atoms, 200 k-points): 31 s on 4 vCPUs (Intel Xeon).", "Together these used 4.4 vCPU-minutes."]}}